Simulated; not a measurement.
{"formula": "Rb3CuMn2Br9", "space_group": "P-3m1", "property": "plasma frequency and Fermi velocity", "method": {"name": "r²SCAN+U+rVV10 (U = 1.7 eV on Mn)", "program": "The DFT code and BoltzTraP2 26.3.1", "known_error": "In our tests on 28 metals, its plasma frequencies missed the measured ones by 13% in the median and were mostly too high, most of all in the magnets Fe and FeSn, at 1.7 and 2.6 times the measured."}, "notes": ["BoltzTraP2 interpolated the bands from 394 irreducible k-points. The sums over the Fermi surface are at 300 K, without spin–orbit coupling. The plasma frequency is Drude's, unscreened. All electrons are taken to have one mean free path λ, which isn't calculated. Correlations that make electrons heavier are left out.", "These figures depend on the U, and this method can leave a real Mott insulator metallic.", "These are the figures of the magnetic order that is given, and can change much with that order.", "The remaining notes are on the crystal's structure and ground state.", "r²SCAN binds monovalent Cu in halides too weakly against divalent Cu and the metal, by 0.3 to 0.5 eV for each Cu atom in our tests against measurement. So it makes the real CuCl, CuBr and CuI unstable, and halides with less Cu too stable.", "r²SCAN+U+rVV10 can choose the wrong magnetic order, or give one to a crystal that really has none."], "caution": "The crystal's structure or ground state is in some doubt; see the notes after the results.", "structure": {"cell": {"a": 7.409, "c": 9.082}, "sites": [["Rb", "1a", 0, 0, 0], ["Rb", "2d", "1/3", "2/3", 0.3355], ["Cu", "1b", 0, 0, 0.5], ["Mn", "2d", "1/3", "2/3", 0.8257], ["Br", "3e", 0.5, 0, 0], ["Br", "6i", 0.1645, 0.8355, 0.6638]], "relaxed_in": "r²SCAN+U+rVV10 (U = 1.7 eV on Mn)", "starting_structure": "a calculated one from the Alexandria database"}, "values": {"plasma_frequency_eV": 1.19, "rms_fermi_velocity_1e5_m_per_s": 3.33, "resistivity_times_mean_free_path_1e-16_ohm_m2": 125, "lowest_plasma_frequency_eV": 1.02, "highest_plasma_frequency_eV": 1.26, "resistivity_times_mean_free_path_along_best_axis_1e-16_ohm_m2": 112, "resistivity_times_mean_free_path_along_worst_axis_1e-16_ohm_m2": 165, "spin_polarisation_of_current_percent": 100}, "ground_state": {"method": "r²SCAN+U+rVV10", "program": "dft", "energy_above_hull_meV_per_atom": 24, "magnetic_order": "ferrimagnetic"}, "notes_on_the_results": {"notes": ["The plasma frequency is 1.26 eV in the ab plane and 1.02 along c, with a root mean square of 1.19.", "The resistivity times λ is 112 × 10⁻¹⁶ Ω m² in the ab plane and 165 along c, with a harmonic mean of 125.", "The mean plasma frequency is 1.19 eV for the majority spin and 0.00 eV for the minority spin, which add in squares. In these sums the two spins have 0.14 and 0.00 states per eV and atom. With one relaxation time, the current's spin polarisation is 100%, in favour of the majority spin.", "The remaining notes are on the crystal's structure and ground state.", "The Mn ions lie on a symmetry axis and, by a rough count from the net moment, may have their d level partly filled, and no run started from a Jahn–Teller distortion that alternates from ion to ion. So r²SCAN+U+rVV10 could have missed a gap that needs such a distortion, or an order of the orbitals or charges.", "The ground state's Fermi level lies about 0.5 eV below a gap of about 1.4 eV, with 1 hole between them for every 15 atoms.", "The crystal comes out as a metal with its U, which suits insulators: a U favours moments, and an order of charges or orbitals that would open a gap can be missed."]}, "run_times": {"this_property": ["r²SCAN+U+rVV10 single point with band energies, 7 runs (15 atoms, 288 k-points, spin-polarised): from 24 s (bands at 31 k-points) to 3.3 min (bands at 320 k-points) on 16 vCPUs (Intel Xeon), summing to 10 min.", "BoltzTraP2, band interpolation and Boltzmann transport, 4 runs (15 atoms, 3 bands): from 2 s (31 irreducible k-points) to 3 s (394 irreducible k-points) on 4 vCPUs (Intel Xeon), summing to 10 s.", "Together these used 2.7 vCPU-hours."]}}